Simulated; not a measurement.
{"title": "F* + H* → HF(g), at neighbouring atoms of two dimers in one row (Ge–F and Sn–H) on Ge(001)-2×1", "sort": "recombinative desorption", "process": "epitaxy on Ge from the vapour, or its doping, pretreatment or contamination", "equation": "F* + H* → HF(g)", "surface": "Ge(001)-2×1: rows of dimers, eight to a cell. It is clean but for the reacting site. The site is neighbouring atoms of two dimers in one row (Ge and Sn), of which the first bears F and the second H. In the equation, * marks a group on the surface.", "series": [{"series": "recombinative desorption, as the reaction changes (crystal: Ge; face: (001)-2×1; cover of the other sites: none; site: neighbouring atoms of two dimers in one row; site's atoms: Ge and Sn)", "what_changes": "the reaction", "here": "F* + H* → HF(g), at neighbouring atoms of two dimers in one row (Ge–F and Sn–H)"}, {"series": "recombinative desorption, as the site's atoms change (reaction: F* + H* → HF(g); crystal: Ge; face: (001)-2×1; cover of the other sites: none; site: neighbouring atoms of two dimers in one row)", "what_changes": "the site's atoms", "here": "at neighbouring atoms of two dimers in one row (Ge–F and Sn–H)"}, {"series": "recombinative desorption, as the site changes (reaction: F* + H* → HF(g); crystal: Ge; face: (001)-2×1; cover of the other sites: none; site's atoms: Ge and Sn)", "what_changes": "the site", "here": "at neighbouring atoms of two dimers in one row (Ge–F and Sn–H)"}, {"series": "recombinative desorption, as the cover of the other sites changes (reaction: F* + H* → HF(g); crystal: Ge; face: (001)-2×1; at neighbouring atoms of two dimers in one row (Ge–F and Sn–H))", "what_changes": "the cover of the other sites", "here": "none"}], "method": {"slab": "The slab has 7 atomic layers, and was built at the bulk's r²SCAN+rVV10 lattice constants. Its lowest two layers are held, as is the underside's ending of H. The top's reconstruction and cover were chosen, and weren't tested against others. For this record DFT relaxed all but the 64 held atoms of the slab's 146 (SnGe₁₁₁H₃₃F), in a periodic cell of 16.00 by 16.00 Å at 90° (2.56 nm²) that is 25 Å high.", "dft": "Plane-wave PAW DFT in our DFT code, with a cutoff of 570 eV (around which the plane waves fade out), the single k-point (0.25, 0.25), Gaussian smearing of 0.02 eV and a dipole correction. Each gas is one molecule in a box, at the same cutoff. Structures were converged on r²SCAN+rVV10's own forces, to 0.03 eV/Å unless a doubt says otherwise, by our optimiser, in which a learned potential only chooses the next point. Each energy is then a single point with a search for lower electronic states, magnetic ones included. The values in HSE06-D3(BJ), rev-vdW-DF2 and RPBE are such single points on r²SCAN+rVV10's structures, and not those methods' own minima or saddles. RPBE has no dispersion term, so can put a state that dispersion binds, as it does a large adsorbed molecule, far too high.", "search": "Paths were searched with the potential PET-MAD (PET-MAD-S 1.6, learned from r²SCAN without spin), with D3(BJ) added. From 1 choice of reacting atoms it relaxed 95 poses with the bonds half made, tried to climb from 1 of them to saddles, and drove the bonds from 10 other starts, and found 11 paths, repeats included. One of the lowest paths was then tried in DFT. Each saddle has a negative curvature in DFT, and was followed down on both sides. A lower path, or another reaction altogether, may exist.", "zero_point_terms": "They are harmonic, from the vibrations of 9 atoms at and around the reacting bonds, with all the others held. Each is for r²SCAN+rVV10's own states, and needn't suit a method whose value is between others."}, "known_errors": ["This sort of step missed our check against measurements. Against 6 measured barriers to the desorption of H₂ from Si, Ge and diamond, and of HCl and HBr from Ge, with zero-point terms added and the lowest of our mechanisms for each, r²SCAN+rVV10 was off by 0.33 eV on average (15% of their mean size), and too high in 4. On the same structures the error was 0.34 eV (15%) in HSE06-D3(BJ), 0.43 eV (19%) in rev-vdW-DF2, 0.49 eV (21%) in RPBE. Of 8 differences over 0.3 eV between those cases, r²SCAN+rVV10 had the right sign in 8, and was off by 0.63 eV (39%) on average. Most of the references rest on desorption peaks with an assumed prefactor, and are uncertain by about 15%. The largest misses, on diamond, are each for one mechanism. ", "In 94 random steps of this kind, a second search with two to four times the tries found a path more than 0.1 eV lower, or one with no barrier, in 6, where barriers averaged 1.0 eV. Six slower ones hadn't ended, and neither search can find a mechanism that wasn't among its routes.", "On our structures, mostly of non-metals, VASP's single points repeated 133 of r²SCAN+rVV10's barriers to 0.008 eV on average (1% of their mean size), and 159 reaction energies to 0.012 eV (1%). A finer k-mesh moved such values by under 0.01 eV on average (under 1%), and by 0.17 eV at most.", "Energies are electronic ones, extrapolated to no smearing, with no zero-point, thermal or entropy terms and no spin–orbit coupling. They hold for this slab and coverage, and the slab's size wasn't varied for this case."], "reacting_bonds": {"site_and_mechanism": "the two groups join and leave", "bonds_to_form": ["F145–H146"], "bonds_to_break": ["Sn15–H146"], "bonds_free_to_break_or_stay": ["Ge11–F145"]}, "outcome": "One saddle was found on the path.", "values": [{"quantity": "barrier", "definition": "The energy of the saddle less that of the surface before the step.", "eV": {"r²SCAN+rVV10": 1.36, "HSE06-D3(BJ)": 1.44, "rev-vdW-DF2": 1.13, "RPBE": 1.2}, "agreement": "The slab's 3 methods with dispersion span 0.31 eV, or 23% of r²SCAN+rVV10's value.", "zero_point_term_to_add_eV": {"r²SCAN+rVV10": -0.07}}, {"quantity": "reverse barrier", "definition": "The energy of the saddle less that of the path's end.", "eV": {"r²SCAN+rVV10": 0.59, "HSE06-D3(BJ)": 0.83, "rev-vdW-DF2": 0.61, "RPBE": 0.74}, "agreement": "The slab's 3 methods with dispersion span 0.24 eV, or 41% of r²SCAN+rVV10's value.", "zero_point_term_to_add_eV": {"r²SCAN+rVV10": -0.13}}, {"quantity": "reaction energy", "definition": "The energy of the products apart less that of the surface before the step. It's negative where the step releases energy. The surface after is the lowest of 3 relaxed forms.", "eV": {"r²SCAN+rVV10": 1.06, "HSE06-D3(BJ)": 0.84, "rev-vdW-DF2": 0.72, "RPBE": 0.48}, "agreement": "The slab's 3 methods with dispersion agree on the sign, and span 0.34 eV, or 32% of r²SCAN+rVV10's value. RPBE, without dispersion, has the same sign as r²SCAN+rVV10.", "zero_point_term_to_add_eV": {"r²SCAN+rVV10": 0.02}}, {"quantity": "reaction energy before anything leaves", "definition": "The energy of the path's end less that of the surface before the step.", "eV": {"r²SCAN+rVV10": 0.77, "HSE06-D3(BJ)": 0.61, "rev-vdW-DF2": 0.52, "RPBE": 0.46}, "agreement": "The slab's 3 methods with dispersion agree on the sign, and span 0.25 eV, or 32% of r²SCAN+rVV10's value. RPBE, without dispersion, has the same sign as r²SCAN+rVV10.", "zero_point_term_to_add_eV": {"r²SCAN+rVV10": 0.06}}, {"quantity": "desorption energy of what leaves", "definition": "The energy of the products apart less that of the path's end. It includes the surface's relaxation afterwards, and no barrier to it was searched for.", "eV": {"r²SCAN+rVV10": 0.29, "HSE06-D3(BJ)": 0.24, "rev-vdW-DF2": 0.2, "RPBE": 0.01}, "agreement": "The slab's 3 methods with dispersion agree on the sign, and span 0.09 eV, or 31% of r²SCAN+rVV10's value.", "zero_point_term_to_add_eV": {"r²SCAN+rVV10": -0.05}}], "rate_constants": {"about": "log₁₀ of rates in s⁻¹ over one saddle at one site, by harmonic transition-state theory. Each takes its method's energies, and r²SCAN+rVV10's quantum vibrations of the atoms that the zero-point terms cover, with those under 50 cm⁻¹ raised to that. The spread is that of the methods with dispersion. It isn't the whole error, since tunnelling, other paths, anharmonic motion and the other atoms' entropy are left out. None is given where a barrier is too low for the theory, or from a molecule that the method binds by under 3kT. They haven't been checked against measurements, and aren't rates of growth or etching.", "tables": [{"of": "From the surface before the step over the saddle.", "rates": [{"celsius": 300, "log10_per_second": {"r²SCAN+rVV10": 1.3, "HSE06-D3(BJ)": 0.7, "rev-vdW-DF2": 3.4, "RPBE": 2.7}, "spread_in_decades": 2.7}, {"celsius": 400, "log10_per_second": {"r²SCAN+rVV10": 3.1, "HSE06-D3(BJ)": 2.5, "rev-vdW-DF2": 4.8, "RPBE": 4.2}, "spread_in_decades": 2.3}, {"celsius": 500, "log10_per_second": {"r²SCAN+rVV10": 4.3, "HSE06-D3(BJ)": 3.8, "rev-vdW-DF2": 5.8, "RPBE": 5.3}, "spread_in_decades": 2.0}]}, {"of": "Backwards from the path's end over the saddle. The molecule can desorb instead, so this doesn't rank gases by how readily they react.", "rates": [{"celsius": 300, "log10_per_second": {"r²SCAN+rVV10": 7.4, "HSE06-D3(BJ)": 5.3, "rev-vdW-DF2": 7.2, "RPBE": null}, "spread_in_decades": 2.1}, {"celsius": 400, "log10_per_second": {"r²SCAN+rVV10": 8.0, "HSE06-D3(BJ)": 6.2, "rev-vdW-DF2": null, "RPBE": null}}, {"celsius": 500, "log10_per_second": {"r²SCAN+rVV10": 8.4, "HSE06-D3(BJ)": null, "rev-vdW-DF2": null, "RPBE": null}}]}]}, "states": {"about": "All of these are r²SCAN+rVV10's, unless a key names another method. An atom's number is its place in the cell, and a bonded neighbour is any atom within about 1.3 times the sum of the covalent radii, which at a saddle can be a mere contact. Energies count from the surface before the step, with any arriving gas far away. An imaginary wavenumber is from DFT's curvature along a direction that the optimiser's model gave, so its size is a lower limit. Stiff vibrations are the harmonic ones above 1300 cm⁻¹, of the atoms around the reacting bonds alone. Bader's charges are left out where their basins were doubtful, and on a slab with covalent bonds between like atoms, where their signs can mislead. Löwdin's are on another scale, and are too positive by the electrons that their orbitals miss, as their mean shows. A slab's gap and edges are those of the whole thin slab at its k-points, surface states and underside included, so they aren't the material's own. Those points omit Γ, so they can overstate even the slab's gap, and serve only to compare states. Where a molecule has no bound empty level, its LUMO is a state of its box. The dipole is the whole cell's, and is positive where its positive end is on top.", "in_order": [{"state": "the surface before the step", "is": "a minimum", "energy_eV": 0.0, "lengths_Å": {"F145–H146": 4.11, "Sn15–H146": 1.72, "Ge11–F145": 1.77}, "stiff_vibrations_per_cm": [1869], "bonded_neighbours_Å": {"Ge11": "F145 1.77, Ge27 2.45, Ge23 2.46, Ge12 2.58", "Sn15": "H146 1.72, Ge27 2.61, Ge31 2.62, Ge16 2.68", "F145": "Ge11 1.77", "H146": "Sn15 1.72"}, "loewdin_charges_e": {"Ge11": 0.56, "Sn15": 0.36, "F145": -0.49, "H146": -0.06, "mean of all atoms": 0.03}, "gap_eV": {"r²SCAN+rVV10": 0.75, "HSE06-D3(BJ)": 1.09}, "band_edges_from_the_vacuum_eV": {"r²SCAN+rVV10": {"highest_filled": -5.28, "lowest_empty": -4.53}, "HSE06-D3(BJ)": {"highest_filled": -5.38, "lowest_empty": -4.29}}, "dipole_e_Å": -0.29}, {"state": "the path's start", "is": "a minimum", "energy_eV": 0.0, "lengths_Å": {"F145–H146": 4.1, "Sn15–H146": 1.72, "Ge11–F145": 1.77}}, {"state": "the saddle", "is": "a saddle", "energy_eV": 1.36, "lengths_Å": {"F145–H146": 1.33, "Sn15–H146": 1.93, "Ge11–F145": 1.97}, "angles_deg": {"Sn15–H146–F145": 151, "Ge11–F145–H146": 109}, "imaginary_wavenumber_per_cm": 1065, "bonded_neighbours_Å": {"Ge11": "F145 1.97, Ge27 2.44, Ge23 2.50, Ge12 2.57", "Sn15": "H146 1.93, Ge27 2.66, Ge31 2.68, Ge16 2.68", "F145": "Ge11 1.97", "H146": "Sn15 1.93"}, "loewdin_charges_e": {"Ge11": 0.41, "Sn15": 0.11, "F145": -0.43, "H146": 0.21, "mean of all atoms": 0.03}, "gap_eV": {"r²SCAN+rVV10": 0.75, "HSE06-D3(BJ)": 1.1}, "dipole_e_Å": -0.15}, {"state": "the path's end", "is": "a minimum", "energy_eV": 0.77, "lengths_Å": {"F145–H146": 0.94, "Sn15–H146": 2.8, "Ge11–F145": 2.56}, "stiff_vibrations_per_cm": [3708], "bonded_neighbours_Å": {"Ge11": "Ge23 2.44, Ge27 2.44, Ge12 2.55", "Sn15": "Ge31 2.71, Ge27 2.72, Ge16 2.73", "F145": "H146 0.94", "H146": "F145 0.94"}, "loewdin_charges_e": {"Ge11": 0.27, "Sn15": -0.01, "F145": -0.41, "H146": 0.49, "mean of all atoms": 0.03}, "gap_eV": {"r²SCAN+rVV10": 0.75, "HSE06-D3(BJ)": 1.1}, "dipole_e_Å": -0.09}, {"state": "the surface after the step", "is": "a minimum", "bonded_neighbours_Å": {"Ge11": "Ge23 2.43, Ge27 2.43, Ge12 2.53", "Sn15": "Ge31 2.72, Ge27 2.72, Ge16 2.75"}, "loewdin_charges_e": {"Ge11": 0.2, "Sn15": 0.09, "mean of all atoms": 0.03}, "gap_eV": {"r²SCAN+rVV10": 0.74, "HSE06-D3(BJ)": 1.09}, "band_edges_from_the_vacuum_eV": {"r²SCAN+rVV10": {"highest_filled": -5.12, "lowest_empty": -4.38}, "HSE06-D3(BJ)": {"highest_filled": -5.21, "lowest_empty": -4.12}}, "dipole_e_Å": -0.07}, {"state": "the leaving gas", "is": "a molecule of HF", "lengths_Å": {"F145–H146": 0.92}, "stiff_vibrations_per_cm": [4095], "bonded_neighbours_Å": {"F145": "H146 0.92", "H146": "F145 0.92"}, "loewdin_charges_e": {"F145": -0.46, "H146": 0.53, "mean of all atoms": 0.04}, "homo_lumo_gap_eV": {"r²SCAN+rVV10": 9.73, "HSE06-D3(BJ)": 10.74}}]}, "structures": {"about": "Positions in Å of the reacting groups and the atoms that hold them, with the vacuum along +z. The slab is periodic in its plane, so two bonded atoms may be printed a cell apart. The minima and saddles are r²SCAN+rVV10's.", "the path's start": "Ge11 8.88 7.93 15.31; Ge12 11.41 8.00 15.79; Sn15 8.69 12.01 15.49; Ge16 11.31 12.00 14.94; Ge23 8.11 5.91 14.14; Ge27 8.04 9.89 14.09; Ge31 8.04 14.10 14.05; F145 8.10 8.00 16.90; H146 8.30 12.09 17.16", "the saddle": "Ge11 8.91 8.13 15.16; Ge12 11.41 8.06 15.78; Sn15 8.64 11.86 15.71; Ge16 11.20 11.99 14.93; Ge23 8.07 5.96 14.25; Ge27 8.14 10.03 13.84; Ge31 8.01 13.97 14.18; F145 8.22 8.93 16.82; H146 8.27 10.25 16.72", "the path's end": "Ge11 8.97 7.97 14.94; Ge12 11.38 8.01 15.75; Sn15 8.58 11.98 15.94; Ge16 11.13 12.00 14.96; Ge23 8.07 5.85 14.15; Ge27 8.09 10.07 14.06; Ge31 8.06 13.93 14.14; F145 7.96 8.60 17.21; H146 7.94 9.54 17.15"}, "run_times": ["relaxations with the learned potential PET-MAD and D3(BJ) (146 atoms): 52 s on 8 vCPUs (AMD EPYC).", "r²SCAN+rVV10 relaxation in our DFT code, with the learned potential PET-MAD choosing the steps, 10 runs (144 to 148 atoms): 187 to 1,029 s each on 16 vCPUs (Intel Xeon).", "r²SCAN+rVV10 single point in our DFT code, with a search for lower electronic states, 12 runs (144 to 146 atoms): 402 to 1,551 s each on 16 vCPUs (AMD EPYC 9755, Intel Xeon, Intel Xeon 6975P-C).", "search for the step's paths with the learned potential PET-MAD and D3(BJ) (146 atoms): 673 s on 16 vCPUs (AMD EPYC).", "r²SCAN+rVV10 search for saddles and their ends in our DFT code, with the learned potential PET-MAD choosing the steps (146 atoms): 7,400 s on 16 vCPUs (Intel Xeon).", "r²SCAN+rVV10 relaxation of a molecule in our DFT code, with the learned potential PET-MAD choosing the steps (2 atoms): 285 s on 8 vCPUs (Intel Xeon).", "r²SCAN+rVV10 single point of a molecule in our DFT code, with a search for lower electronic states (2 atoms): 22 s on 8 vCPUs (Intel Xeon).", "rev-vdW-DF2 single point of a molecule in our DFT code, with a search for lower electronic states (2 atoms): 11 s on 8 vCPUs (AMD EPYC).", "RPBE single point of a molecule in our DFT code, with a search for lower electronic states (2 atoms): 6 s on 8 vCPUs (AMD EPYC).", "HSE06-D3(BJ) single point of a molecule in our DFT code, with a search for lower electronic states (2 atoms): 11 s on 8 vCPUs (AMD EPYC).", "rev-vdW-DF2 single point in our DFT code, with a search for lower electronic states (146 atoms): 379 s on 16 vCPUs (Intel Xeon Platinum 8488C).", "RPBE single point in our DFT code, with a search for lower electronic states (146 atoms): 363 s on 16 vCPUs (Intel Xeon).", "HSE06-D3(BJ) single point in our DFT code, with a search for lower electronic states (146 atoms): 47 s on one H100.", "rev-vdW-DF2 single points on 3 structures in our DFT code, with a search for lower electronic states (146 atoms): 1,827 s on 16 vCPUs (Intel Xeon).", "RPBE single points on 3 structures in our DFT code, with a search for lower electronic states (146 atoms): 771 s on 16 vCPUs (Intel Xeon).", "HSE06-D3(BJ) single points on 3 structures in our DFT code, with a search for lower electronic states (146 atoms): 137 s on one H100.", "r²SCAN+rVV10 force constants by finite differences in our DFT code, 4 runs (144 to 146 atoms): 1,296 to 3,717 s each on 16 vCPUs (AMD EPYC, Intel Xeon).", "r²SCAN+rVV10 force constants by finite differences in our DFT code (2 atoms): 26 s on 8 vCPUs (AMD EPYC)."]}